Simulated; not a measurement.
{"reaction": "Cr(triaz)3 → Cr(triaz)2 + triaz", "what": "Loss of triaz from tris(1,3-diisopropyltriazenido)chromium as a radical, in the gas", "ligands": {"triaz": "1,3-diisopropyltriazenido"}, "about": "Each species is calculated as one uncharged molecule in vacuum, in its lowest form found, whatever its form in a real solid, liquid or vapour. Molecules are chosen to fill series, and some have never been made.", "series": ["Loss of triaz from M(triaz)3 as a radical, in the gas", "Loss of X from CrX3 as a radical, in the gas"], "method": {"program": "The DFT code, in Gaussian basis sets, with all electrons and scalar relativity (X2C).", "structures": "Shapes, conformers and spins were searched with the learned potential OrbMol-v2. The lowest few of each spin were then relaxed in PBE0-D3(BJ), which also gave the harmonic vibrations. That used x2c-TZVPPall on C and H, and the energies' basis on other atoms.", "energies": "Single points on those structures, each with a search for lower electronic states, in x2c-TZVPPall (quadruple zeta from K on) with added diffuse functions, and with no counterpoise correction. Open shells are unrestricted, and so is a singlet where that lowers it. Each species has the spin that is lowest in ωB97M-V, which is the main method. ωB97M(2) is a double hybrid. Its second-order term can fail badly for a partly filled d shell, above all in the first row.", "thermal_terms": "An ideal gas at 1 bar, of rigid rotors with PBE0-D3(BJ)'s unscaled harmonic vibrations. The entropy of modes under about 100 cm⁻¹ is damped by Grimme's formula. Only one conformer counts, so entropies and free energies of floppy molecules are rough. All the methods share these terms, and the spin–orbit shift.", "charges_and_bond_orders": "Intrinsic charges and spin populations come from the DFT code's own form of intrinsic atomic orbitals, and bond orders are Wiberg–Mayer indices in similar orbitals.", "spin_orbit_coupling": "Only degenerate radicals' first-order lowering is counted, from their PBE0 orbitals, or for a free atom from the DFT code's built-in PBE atom."}, "check_against_measurements": "This reaction counts as unchecked, as the check had too few cases like it. On 30 measured transition metals' bond enthalpies (nearly all to F, Cl or methyl, and none of them to Zr or Hf), ωB97M-V is off by a mean of 18 kJ/mol (4.8%), and passes the marks that were set beforehand.", "check_of_the_search": "Of 139 random reactions that were searched again, with 2.5 times the effort and other random starts, 0 of 263 species and 2 of 32 saddles came out over 4 kJ/mol lower. The largest fall in a barrier was 41 kJ/mol (13%). The reaction enthalpies moved by a mean of 0.1 kJ/mol (0.04%). That leaves out 1 whose repeat hadn't ended.", "products_less_reactants": {"enthalpy_at_298_K_kJ_per_mol": {"ωB97M-V": 284.7, "PBE0-D3(BJ)": 255.9, "r²SCAN-D4": 291.2, "ωB97M(2)": 305.9}, "agreement": "The 4 values agree on its sign. They span 50 kJ/mol, or 18% of ωB97M-V's.", "its_parts_kJ_per_mol": {"ωB97M-V electronic energy": 296.0, "spin–orbit shift": 0.0, "PBE0-D3(BJ) zero-point energy": -14.5, "heating to 298 K": 3.3}, "PBE0-D3(BJ)_entropy_at_298_K_J_per_mol_K": 248, "ωB97M-V_Gibbs_energy_at_1_bar_kJ_per_mol": {"298 K": 211, "500 K": 160, "700 K": 109}, "D3(BJ)_dispersion's_part_of_PBE0's_value_kJ_per_mol": 57.6}, "the_broken_bond_in_PBE0-D3(BJ)": {"ligand": "triaz", "binds": "by 2 of its 2 possible donor atoms", "distances_Å": {"Cr–N": [2.035, 2.038]}, "sum_of_those_bonds'_orders": 0.87, "ligand's_intrinsic_charge_e": -0.42, "ligand's_Bader_charge_e": -0.6, "electronic_energy_to_part_the_unrelaxed_fragments_kJ_per_mol": 410, "their_relaxation_afterwards_kJ_per_mol": {"the rest": -107, "the ligand": -34}}, "ceilings_on_the_rate": {"method": "A rough ceiling, as no path was searched: the equilibrium constant, times the rate at which the two products would rejoin if every collision of hard spheres 5 Å across did so, and at most kT/h. A barrier to rejoining, a change of spin or the need to line up makes the real rate lower, perhaps by powers of ten. It's the forward rate alone, in the high-pressure limit, so a small molecule at a reactor's pressure can be far slower, and a surface far faster. The rates aren't checked against measurements, and an error of 10 kJ/mol changes one 8-fold at 300 °C. The methods share their entropies, whose error can be tenfold too, and isn't in the spread.", "200 °C": {"log10_of_the_rate_per_s": {"ωB97M-V": -8.8, "PBE0-D3(BJ)": -5.6, "r²SCAN-D4": -9.5, "ωB97M(2)": -11.1}, "spread_across_methods_in_powers_of_ten": 5.5, "in_ωB97M-V": {"set_by": "the products' parting", "ΔH_kJ_per_mol": 283, "log10_of_the_prefactor_of_exp(−ΔH/RT)_per_s": 22.5}}, "300 °C": {"log10_of_the_rate_per_s": {"ωB97M-V": -3.3, "PBE0-D3(BJ)": -0.7, "r²SCAN-D4": -3.9, "ωB97M(2)": -5.2}, "spread_across_methods_in_powers_of_ten": 4.6, "in_ωB97M-V": {"set_by": "the products' parting", "ΔH_kJ_per_mol": 282, "log10_of_the_prefactor_of_exp(−ΔH/RT)_per_s": 22.4}}, "400 °C": {"log10_of_the_rate_per_s": {"ωB97M-V": 0.5, "PBE0-D3(BJ)": 2.8, "r²SCAN-D4": 0.0, "ωB97M(2)": -1.1}, "spread_across_methods_in_powers_of_ten": 3.9, "in_ωB97M-V": {"set_by": "the products' parting", "ΔH_kJ_per_mol": 281, "log10_of_the_prefactor_of_exp(−ΔH/RT)_per_s": 22.3}}}, "species": [{"species": "Cr(triaz)3", "name": "tris(1,3-diisopropyltriazenido)chromium", "formula": "C18H42CrN9", "spin": "quartet", "⟨S²⟩_in_ωB97M-V": 3.775, "spins_tried": ["doublet", "quartet"], "starts_relaxed": {"by the learned potential": 70, "by DFT, until clearly higher": 3}, "in_PBE0-D3(BJ)": {"bonds_to_the_centre": [{"ligand": "triaz", "count": 2, "binds": "by 2 of its 2 possible donor atoms", "distances_Å": {"Cr–N": [2.019, 2.038]}, "sum_of_those_bonds'_orders": 0.89, "ligand's_intrinsic_charge_e": -0.41}, {"ligand": "triaz", "count": 1, "binds": "by 2 of its 2 possible donor atoms", "distances_Å": {"Cr–N": [2.035, 2.038]}, "sum_of_those_bonds'_orders": 0.87, "ligand's_intrinsic_charge_e": -0.42}], "angles_degrees": {"N–Cr–N": [62, 94, 96, 101, 102, 103, 104, 158, 159]}, "centre's_charge_e": {"intrinsic": 1.23, "Bader": 1.78}, "centre's_intrinsic_spin_population": 3.0, "dipole_moment_D": 0.23, "highest_filled_level_eV": -5.89, "orbital_gap_eV": 4.73, "zero_point_energy_kJ_per_mol": 1617.0, "entropy_at_298_K_J_per_mol_K": 879, "strongest_harmonic_infrared_bands_[cm⁻¹,km/mol]": [[1351, 249], [1400, 426], [1418, 439], [3051, 182], [3132, 397]], "atoms_Å": "Cr 0.000 0.000 0.000; C -3.175 0.098 -2.194; C -1.994 -0.779 -2.584; C -1.273 -0.230 -3.804; N -1.075 -0.908 -1.474; N -1.010 -2.076 -0.929; N -0.235 -2.003 0.093; C -0.029 -3.191 0.897; C -0.992 -4.315 0.567; C 1.421 -3.645 0.792; H -2.832 1.093 -1.906; H -3.713 -0.330 -1.347; H -3.870 0.201 -3.030; H -2.355 -1.790 -2.803; H -0.446 -0.880 -4.092; H -1.957 -0.146 -4.650; H -0.872 0.763 -3.594; H -0.203 -2.882 1.934; H -2.029 -3.994 0.667; H -0.850 -4.668 -0.455; H -0.818 -5.149 1.248; H 1.628 -4.435 1.516; H 2.102 -2.815 0.978; H 1.622 -4.034 -0.208; C -3.035 -1.113 1.876; C -2.798 0.383 1.836; C -2.621 0.959 3.233; N -1.646 0.660 0.997; N -1.529 1.881 0.600; N -0.492 1.971 -0.154; C -0.188 3.288 -0.672; C -0.324 3.312 -2.186; C 1.206 3.708 -0.234; H -3.921 -1.341 2.469; H -2.182 -1.622 2.330; H -3.172 -1.518 0.873; H -3.667 0.867 1.373; H -1.780 0.481 3.741; H -2.428 2.032 3.183; H -3.519 0.797 3.833; H -0.927 3.969 -0.236; H 0.377 2.612 -2.643; H -1.335 3.037 -2.491; H -0.108 4.309 -2.574; H 1.267 3.772 0.852; H 1.945 2.980 -0.571; H 1.464 4.682 -0.654; C 1.321 -0.736 3.544; C 1.881 0.415 2.720; C 1.409 1.758 3.252; N 1.497 0.263 1.336; N 2.444 0.093 0.480; N 1.912 -0.058 -0.684; C 2.816 -0.320 -1.782; C 2.614 -1.733 -2.307; C 2.619 0.708 -2.883; H 0.232 -0.761 3.464; H 1.712 -1.692 3.193; H 1.582 -0.620 4.597; H 2.976 0.377 2.747; H 1.880 2.576 2.707; H 1.654 1.862 4.310; H 0.327 1.852 3.139; H 3.830 -0.226 -1.377; H 1.578 -1.873 -2.623; H 2.835 -2.469 -1.535; H 3.265 -1.921 -3.164; H 3.309 0.523 -3.708; H 2.788 1.719 -2.512; H 1.601 0.650 -3.276"}}, {"species": "Cr(triaz)2", "name": "bis(1,3-diisopropyltriazenido)chromium", "formula": "C12H28CrN6", "spin": "quintet", "⟨S²⟩_in_ωB97M-V": 6.012, "spins_tried": ["singlet", "triplet", "quintet"], "starts_relaxed": {"by the learned potential": 78, "by DFT, until clearly higher": 7}, "in_PBE0-D3(BJ)": {"bonds_to_the_centre": [{"ligand": "triaz", "count": 2, "binds": "by 2 of its 2 possible donor atoms", "distances_Å": {"Cr–N": [2.055, 2.055]}, "sum_of_those_bonds'_orders": 0.82, "ligand's_intrinsic_charge_e": -0.5}], "angles_degrees": {"N–Cr–N": [62, 118, 179]}, "centre's_charge_e": {"intrinsic": 0.99, "Bader": 1.38}, "centre's_intrinsic_spin_population": 4.01, "dipole_moment_D": 0.0, "highest_filled_level_eV": -5.45, "orbital_gap_eV": 4.37, "zero_point_energy_kJ_per_mol": 1073.3, "entropy_at_298_K_J_per_mol_K": 688, "strongest_harmonic_infrared_bands_[cm⁻¹,km/mol]": [[1362, 172], [1402, 752], [1417, 466], [3125, 217], [3132, 218]], "atoms_Å": "Cr 0.000 0.000 0.000; C -3.118 -0.603 -2.316; C -1.696 -0.754 -2.830; C -1.335 -2.215 -3.056; N -0.770 -0.146 -1.899; N 0.080 0.675 -2.414; N 0.882 1.096 -1.497; C 1.853 2.082 -1.919; C 1.482 3.455 -1.377; C 3.243 1.662 -1.473; H -3.371 0.449 -2.176; H -3.233 -1.110 -1.356; H -3.831 -1.042 -3.015; H -1.594 -0.213 -3.777; H -0.326 -2.304 -3.462; H -1.372 -2.769 -2.115; H -2.031 -2.685 -3.754; H 1.818 2.112 -3.014; H 2.211 4.206 -1.686; H 1.451 3.439 -0.285; H 0.498 3.758 -1.739; H 3.290 1.596 -0.383; H 3.990 2.388 -1.798; H 3.505 0.686 -1.883; C -3.304 -1.102 1.975; C -2.002 -1.890 1.968; C -2.105 -3.131 1.099; N -0.913 -1.056 1.507; N -0.080 -0.675 2.414; N 0.801 0.107 1.889; C 1.845 0.562 2.781; C 3.157 -0.138 2.459; C 1.980 2.072 2.689; H -3.540 -0.744 0.970; H -4.134 -1.724 2.318; H -3.226 -0.236 2.634; H -1.761 -2.186 2.995; H -1.173 -3.698 1.118; H -2.912 -3.780 1.444; H -2.314 -2.856 0.063; H 1.536 0.287 3.796; H 3.460 0.072 1.430; H 3.053 -1.219 2.567; H 3.954 0.202 3.124; H 1.039 2.563 2.941; H 2.753 2.434 3.369; H 2.257 2.370 1.676"}}, {"species": "triaz", "name": "the neutral radical of the 1,3-diisopropyltriazenido ligand", "formula": "C6H14N3", "smiles": "CC(C)[N]N=NC(C)C", "spin": "doublet", "⟨S²⟩_in_ωB97M-V": 0.764}], "run_times": ["search over shapes, conformers and spins, with the learned potential OrbMol-v2, 3 runs (23 to 70 atoms): 96 to 3,173 s each on 4 vCPUs (AMD EPYC, Intel Xeon).", "PBE0-D3(BJ) relaxations and vibrations, in the DFT code (70 atoms): 247 s on one H200.", "single points in four functionals, with PBE0's charges and bond orders, in the DFT code (70 atoms): 64 s on one H200.", "PBE0-D3(BJ) relaxations and vibrations, in the DFT code (47 atoms): 4,007 s on 32 vCPUs (AMD EPYC).", "single points in four functionals, with PBE0's charges and bond orders, in the DFT code (47 atoms): 479 s on 32 vCPUs (AMD EPYC).", "PBE0-D3(BJ) relaxations and vibrations, in the DFT code (23 atoms): 204 s on 8 vCPUs (AMD EPYC).", "single points in four functionals, with PBE0's charges and bond orders, in the DFT code (23 atoms): 75 s on 8 vCPUs (AMD EPYC).", "PBE0-D3(BJ) single points of the two unrelaxed fragments, in the DFT code (47 atoms): 34 s on 32 vCPUs (AMD EPYC)."]}